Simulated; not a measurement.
{"formula": "Sr3Pt7B2", "space_group": "R-3m", "property": "electric field gradients and quadrupole couplings", "method": {"name": "r²SCAN", "program": "dft", "known_error": "These runs use's own PAW data, which differ from the ground state's."}, "notes": ["The gradients are for atoms at rest. Vzz is the tensor's principal value of largest size. A coupling is the size of eQVzz/h, for the isotope's tabulated quadrupole moment Q (Stone, IAEA, INDC(NDS)-0833, 2021). A site's number counts its element's sites in the structure's order.", "Spin–orbit coupling is left out, which can move the gradients at and beside Pt. In our tests it moved some heavy elements' by next to nothing, and Bi's in Bi₂Se₃ by over half."], "caution": "Some of these results are doubtful; see the notes after them.", "structure": {"cell": {"a": 5.595, "c": 23.135}, "sites": [["Sr", "3a", 0, 0, 0], ["Sr", "6c", 0, 0, 0.1441], ["Pt", "3b", 0, 0, 0.5], ["Pt", "18h", 0.1647, 0.8353, 0.3979], ["B", "6c", 0, 0, 0.3304]], "relaxed_in": "r²SCAN", "starting_structure": "a calculated one, made by putting other elements into a structure from the Materials Project or the Crystallography Open Database and relaxing it with the learned potential PET-OMat"}, "values": {"sites": {"Sr1": {"Vzz_1e21_V_per_m2": 10.9, "asymmetry": 0.0, "isotope": "87Sr", "quadrupole_coupling_size_MHz": 80.2, "highest_NQR_line_MHz": 13.4}, "Sr2": {"Vzz_1e21_V_per_m2": -0.48, "asymmetry": 0.0, "isotope": "87Sr", "quadrupole_coupling_size_MHz": 3.51, "highest_NQR_line_MHz": 0.586}, "Pt1": {"Vzz_1e21_V_per_m2": -24.5, "asymmetry": 0.0, "Vzz_axis": "along c"}, "Pt2": {"Vzz_1e21_V_per_m2": -19.0, "asymmetry": 0.73, "Vzz_axis": "at 27° to its shortest bond (to B)"}, "B": {"Vzz_1e21_V_per_m2": -0.14, "asymmetry": 0.0, "isotope": "11B", "quadrupole_coupling_size_MHz": 0.141, "highest_NQR_line_MHz": 0.071}}}, "ground_state": {"method": "r²SCAN", "program": "dft", "energy_above_hull_meV_per_atom": 0, "magnetic_order": "none"}, "notes_on_the_results": {"notes": ["By Löwdin's projections in the DFT code, Pt1's d orbitals hold 9.07 electrons, and dxy + dx²−y² − (dxz + dyz)/2 − dz² is +0.14, with z along the axis of Vzz; Pt2's d orbitals hold 8.91 electrons, and dxy + dx²−y² − (dxz + dyz)/2 − dz² is +0.18, with z along the axis of Vzz. These counts move charge from anions to cations, so they compare only between sites with like neighbours, and to about 0.03 electron. A positive imbalance makes Vzz more positive, but uneven p orbitals, which aren't counted, often outweigh it.", "The gradient at Pt1 and Pt2 is what is left of large parts that cancel.", "At Sr1, Sr2 and B, a coarser mesh of k-points may change the gradient by up to a quarter, or by 0.04 × 10²¹ V/m² where it is small.", "We haven't compared a gradient at Pt1 and Pt2 with measurement, so the known error doesn't cover it."]}, "run_times": {"this_property": ["r²SCAN single point with electric field gradients (12 atoms, 1,323 k-points): 50 s on 4 vCPUs (Intel Xeon).", "r²SCAN single point with electric field gradients on a coarser k-mesh as a check (12 atoms, 500 k-points): 63 s on 4 vCPUs (Intel Xeon).", "r²SCAN single point (12 atoms, 500 k-points): 33 s on 4 vCPUs (AMD EPYC).", "Together these used 9.7 vCPU-minutes."]}}